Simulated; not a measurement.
{"film": "Ni", "face": "Ni(111)", "precursor": "Ni(iPr-dad)2", "co_reactants": ["N2O"], "abbreviations": {"iPr-dad": "1,4-diisopropyl-1,4-diazabutadiene, C8H16N2"}, "about": "A calculated cycle of thermal atomic layer deposition (ALD), in growth on one face of the film itself, so it says nothing of nucleation on another material. Its values are calculated, and use a measurement only where they say so. The precursor and the process may never have been tried, and volatility wasn't calculated. * marks an adsorbed species, (g) a gas and (s) a solid. Formulas show which atoms are joined, and no multiple bonds.", "caveat": "In rev-vdW-DF2's tests of this slab with Cl, CO and an adatom, a finer k-mesh than the energies' moved an energy of adsorption by up to 0.01 eV (0.8%), a wider cell (where the site was the same) by 0.007 eV (0.4%), and more held layers by 0.01 eV (0.6%), where the percentages are of those energies' mean size. r²SCAN+rVV10 makes the clean slab a stronger magnet than rev-vdW-DF2 does (0.81 μB an atom against 0.65), and can stand apart on it: counted from CH₄ and H₂, it puts a C atom 0.48 eV higher, against at most 0.13 on the pure metals without spin.", "series": ["Thermal ALD on Ni(111) with N2O, in which the metal's precursor changes", "Thermal ALD on Ni(111) from Ni(iPr-dad)2, in which the co-reactant changes", "Thermal ALD from Ni(iPr-dad)2 and N2O, in which the film or its face changes"], "conditions": "Ni(iPr-dad)2 at 10 Pa for 2 s, then N2O at 100 Pa for 10 s, each followed by 5 s in vacuum.", "method": {"slab": "The slab was cut from the crystal at rev-vdW-DF2's lattice (a = 3.497 Å), and is 6.1 Å thick, with its lowest 50% of atoms held. It's a magnet in rev-vdW-DF2, with up to 0.7 μB on an atom, and the learned potentials that proposed its structures take no spin.", "dft": "Plane-wave PAW DFT in our DFT code. Each adsorbed fragment and each step was calculated alone on a slab about 11 to 14 Å wide. Learned potentials proposed poses and paths, and rev-vdW-DF2 gave the structures and the adsorbates' harmonic vibrations. r²SCAN+rVV10, optB88-vdW and RPBE are single points on those. optB88-vdW is close kin to rev-vdW-DF2, so their agreement shows little. RPBE has no dispersion, and can leave a molecule unbound on those structures, which acts as a false barrier to its landing, so its kinetics means little for bulky precursors.", "network": "The steps were listed by rule: the loss of each ligand, the scissions of small fragments, chosen transfers of H and of ligands, and the ways to volatile products. A step outside that list may be faster. A metal complex or silane that any of our cycles doses is taken only in the pose in which it lands, even where a step makes it on the face. Some have a form that is lower by 0.2 to about 2 eV, so such a step can be far too slow. A larger ligand breaks down only by the one or two routes that a rough search with the learned potential PET-MAD found easiest, and takes H in one order. That choice matters: for one Ru precursor, adding other cycles' carbon fragments cut the growth 7 to 600 times, and the precursor's own deposition thousands of times.", "rates": "Harmonic transition-state theory, on the adsorbates' own modes less a saddle's lowest, with those under 50 cm⁻¹ raised to that, and ideal gases with their full entropy. There's no tunnelling, and equivalent paths count once. Diffusion and a molecule's landing in its adsorbed state are assumed to have no barrier. An atom joins or leaves a solid, with no barrier, as a bare adatom. On a flat face a lone one usually lies well above the solid, so the last ligand may leave more easily at a real step or island. A metal atom can also do so with one of the face's O, as at a kink, and in a further run with one halogen. Either can give etching, which may or may not be real. Where DFT's layers of a compound film's own elements, or of Al or Zn, gather into islands, atoms also pass straight between those and the solids, which can speed etching as well as growth, though a step's values are a lone adatom's. Other atoms first have to leave theirs.", "simulation": "Our own mean-field rate equations, with 15 sites a nm² and nothing fitted to measurements, ran from the clean face for up to 100 cycles. Residues can go on building up for thousands, so even a growth that isn't marked as still changing may later fall, or stop. By-products never return, one with a metal, Si or B but no C or H leaves no faster than its vapour pressure in that functional allows (where it isn't also a reactant, and the calculated solids and 100 Pa of O2 can make it up; RPBE's is often many powers of ten above the others', and can give false etching), and the face keeps its structure. In a cycle, residues stay on top and block the face, and a solid that their chemical potentials favour is only noted. The precursor was also run by itself, on the steps that all its cycles on this face share, and once more with its metal's carbides, nitrides, oxides and phosphides free to grow and one atomic layer of the film within reach. Any carbon of its own can also become graphite, with no barrier, in a third such run, and in no other. In those three its own O, and its N except on a nitride, are crowded as its other fragments are. No other solid has a surface of its own, so the model can miss the growth of an oxide that ends a real window. The cycles ended sooner only where they repeated exactly, or were very slow to integrate. Any others are marked as still changing if their deposit varied by over 5% plus 0.005 atoms a nm² in the last 30, unless they swing. A swing's mean can depend on the time steps. Bare foreign adatoms that are under 1e-20 a site name no solid, unless the face also holds islands of them, or bare carbon chains.", "crowding": "A fragment's binding weakens as in DFT's layers of it, or of one with the same two or more atoms other than H, and steeply beyond the densest, which a small cell can make too sharp for a large ligand. Any other, and NH3, is raised by the layer's spreading pressure times its van der Waals footprint, and if it's volatile by at most its binding. Any attraction in DFT's layers is left out, unless single atoms gather into islands. A gas with a calculated vapour pressure counts as volatile above 1e-4 Pa, a sharp switch that can itself start or stop the growth. Only this cycle's own layers lend their curves, so another cycle on this face may crowd the same fragment differently. A molecule that may lie on top of the layer takes almost no room, so one that evaporates slowly can pile up past a layer. A metal complex's saddle is raised as its reactants are, and any other by the mean of its two sides. There are no hydrogen bonds between unlike species, so NH3 and H2O are hindered too much. In 5678 of our rev-vdW-DF2 calculations of a fragment or a saddle in a layer of another, made after this rule was chosen, the mean rise was 0.52 eV, and 0.80 eV by this rule, whose mean error was 0.50 eV (77% of the rises' mean size). 40% of those layers were of O, CO, Cl or F, and 75% on pure metals. A full layer can jam, since a step's products need their whole size in it, which can give a false lack of growth. Growth can be very sensitive to those sizes: making one residue 7% smaller cut one cycle's a hundredfold, and giving fragments that differ only in H their own sizes, in place of one, moved some onsets by over 200 K, in several functionals alike. The model also assumes that H crowds only H, that bare metal atoms crowd only each other, that a co-reactant's own O, N, halogen, Si, B, Al or Zn species crowd only each other (but for O beside a halide or oxide precursor), and that all the rest crowd each other. In DFT's layers those groups do crowd each other. The assumption stands in for a real layer's defects and for reactions on top of it, so the groups' amounts can add up to more than a real face holds. One further run has a single group. Where a layer was calculated in two cells, and its lone fragment binds more strongly in the wider one than in the narrower, that gain is left out, as is any smaller repulsion."}, "checks_against_measurements": ["This model missed our pass mark against published processes (70% of each outcome right, and temperatures within 50 K, better than guessing their median and 75% in order). So did an earlier version, whose cases guided its changes. It ran at its own doses, on flat faces, and is fitted to no case, but wasn't built blind to any. Growth counted, self-limited or not, at any temperature that the paper tried, unless one foreign solid stayed favoured. The figures are rev-vdW-DF2's. Its new cases are too few for a pass. Of 6 processes that grew the metal, it grew it in 3, but all of those are just old cases with one more dose. In 6 that grew an oxide or a nitride, it grew no metal, but nothing else either. For 7 precursors, its temperatures of decomposition were a mean 219 K from the published ones (42% of the absolute temperature; +162 K with its sign), or 120 K (23%; +40 K) if their carbon can become graphite, against 85 K for guessing their median. Many of the published ones are only upper bounds, and one is disputed. On the old cases, which are no test of the changes, it grew the metal in 19 of the 24 that did (RPBE in 4, and rev-vdW-DF2 in 2 if every adsorbate crowds every other), and wrongly in 3 of the 11 that didn't. It was off by 78 K (16%; +58 K) in 18 lowest reported temperatures of growth, against 47 K for guessing, and by 267 K (50%; +255 K) in 8 of decomposition, or 126 K (24%; +37 K) with graphite, against 86 K. Temperatures outside 50 to 650 °C count as those ends, and without graphite 9 of the 15 precursors didn't decompose below 650 °C. Most of the processes that grew the metal burn the ligands of Ru, Rh or Ir, and none confirms the model's growth from a chloride, or of a silicide or an aluminide.", "The model also missed our pass mark on published processes for Co, Cu, Ni, Pt, W and four nitrides, with no silicide or aluminide among them. They were listed beforehand, but the model was then changed after runs on closely related cycles, and a few weren't calculated. In rev-vdW-DF2 it grew the metal in 13 of 15 that did (7 if every adsorbate crowds every other, and 4 in RPBE), though two of those were only a Cu precursor's own decomposition. The count stayed at 13 until more of nitrogen's steps were added, which made it 14, but that came after these results had been seen, so the gain is no test. It grew the metal in just 2 of 12 more that had been set aside as poorer tests. It grew a conducting nitride in 2 of 10 that did, and only from 450 °C. Of 28 that gave an oxide, another nitride or nothing, it wrongly grew the conductor in 11 (4 with that crowding), and nothing in 14. With O₂ or O₃ as the only co-reactant, all 12 processes of Co, Cu, Ni and W really gave oxides, but it gave the metal in 7. It was off by a mean 122 K (23% of the absolute temperature; +89 K with its sign) in 11 lowest reported temperatures of growth, most of all on the nitrides, against 79 K for guessing their median. In 11 temperatures of decomposition, many only bounds and none on Cu or Ni, it was off by 264 K (51%; +264 K), or 135 K (26%; +84 K) with graphite, against 66 K. Those figures count as 650 °C the 2 that didn't grow below that, and the 7 that didn't decompose (1 with graphite).", "Against the tabulated enthalpies of 26 whole reactions of 12 precursors (halides, carbonyls and RuO₄), for each molecule of precursor, the mean absolute error was 1.57 eV (47% of the mean size) in rev-vdW-DF2, 1.59 (47%) in r²SCAN+rVV10, 1.94 (57%) in optB88-vdW and 1.76 (52%) in RPBE. Every one was too far uphill in every method, so the methods' spread doesn't show this error. VASP repeated three of them in all but RPBE, and was a further 0.05 to 0.36 eV uphill (2% to 13% of the error). In rev-vdW-DF2, 93 differences between them of over 0.3 eV (5.1 on average) were 15% off, and 95% had the right sign. So rev-vdW-DF2 missed our pass mark (0.5 eV and 15%). For 3 that burn two precursors' ligands, the mean absolute error was 5.53 eV (8.9% of the mean size) in rev-vdW-DF2, 4.46 (7.1%) in r²SCAN+rVV10, 5.67 (9.1%) in optB88-vdW and 4.88 (7.8%) in RPBE. So rev-vdW-DF2 missed our pass mark (the same).", "Against 15 barriers of small molecules on Ru, Rh, Ir and NiAl, derived from measurements (three are those of functionals that match molecular beams, one of them RPBE), the mean absolute error was 0.41 eV (46% of the mean size) in rev-vdW-DF2, 0.50 (55%) in r²SCAN+rVV10, 0.35 (39%) in optB88-vdW and 0.16 (18%) in RPBE. On average rev-vdW-DF2 put the 7 from the gas 0.56 eV (77%) too low, the 5 splittings on the surface 0.29 eV (31%) too low and the 3 recombinations 0.28 eV (22%) too high. In rev-vdW-DF2, 29 differences between them of over 0.2 eV (0.87 on average) were 58% off, and 86% had the right sign. So rev-vdW-DF2 missed our pass mark (0.2 eV and 25%, with differences under 50% off and 85% right in sign). RPBE met it. Trends between faces are barely tested. No measured case had a halogen, a precursor or a large ligand, or was on Mo or a silicide.", "Against 9 binding energies of H, O and small molecules on Ru, Rh and Ir, derived from measurements, the mean absolute error was 0.33 eV (29% of the mean size) in rev-vdW-DF2, 0.49 (43%) in r²SCAN+rVV10, 0.33 (29%) in optB88-vdW and 0.29 (25%) in RPBE. In rev-vdW-DF2, all of them were too strong. RPBE's error is mostly that of NH₃ and two alkanes, which it binds too weakly or not at all. In rev-vdW-DF2, 7 differences between them of over 0.2 eV (0.61 on average) were 25% off, and 100% had the right sign. So rev-vdW-DF2 missed our pass mark (0.2 eV and 25%, with differences under 50% off and 85% right in sign). Trends between faces are barely tested. No measured case had a halogen, a precursor or a large ligand, or was on Mo or a compound."], "this_network": {"fragments": 113, "steps": {"with a saddle": 205, "left out for want of a value": 1}, "layers": 17, "left_out": ["Ni(iPr-dad)2* + O* → Ni(iPr-dad)* + CH3CH(CH3)NCH(O)CHNCH(CH3)CH3*"]}, "how_steps_are_given": "Each functional's list is the reaction energy and the barrier (electronic, in eV), and log10 of the rate constant per second at 200, 300 and 400 °C. All are for the bare face, and count from reactants that lie apart, so crowding changes them. A rate is the constant times each reactant's coverage, and a landing's is for one site at its dose's pressure. The bonds and the prefactor are rev-vdW-DF2's, and the prefactor goes with the electronic barrier at 300 °C. The lists of fastest steps rank only scissions, chosen transfers and desorption, and not additions or most other reverse steps, which may be faster.", "cycle": {"simulation": "rev-vdW-DF2's at 350 °C", "outcome": "self-limited growth", "its last cycle's balance for each Ni atom, to two figures, without traces but with side reactions, which an endless supply of gas can make huge": "Ni(iPr-dad)2(g) + 22 N2O(g) → Ni(s) + 0.092 CH3CN(g) + 8.4 CO2(g) + 4.6 HCN(g) + 2.8 CO(g) + 12 H2(g) + 22 N2(g) + 0.58 NO(g) + 1.8 H2O(g)", "route": "One closed route along that cycle's net flows, for one unit of Ni. Others run beside it, so its net reaction needn't be the balance.", "net": {"reaction": "Ni(iPr-dad)2(g) + 24 N2O(g) → Ni(s) + 12 CO2(g) + 4 HCN(g) + 14 H2(g) + 24 N2(g)", "electronic energy, and free energy at 200, 300 and 400 °C with each gas at 1 bar, in eV": {"rev-vdW-DF2": [-43.96, -67.63, -71.7, -75.84], "r²SCAN+rVV10": [-45.18, -68.85, -72.92, -77.07], "optB88-vdW": [-46.49, -70.16, -74.24, -78.38], "RPBE": [-48.6, -72.27, -76.34, -80.49]}, "agreement": "The functionals agree on the sign at 300 °C, where they differ by up to 4.64 eV, or 6% of its mean size.", "by_other_methods": {"about": "Enthalpy at 298 K, partly from measurement. The gases and the solid's free atoms are in each method, in Gaussians, with rev-vdW-DF2's vibrations. The atoms condense by their elements' measured enthalpies of sublimation (CRC Handbook, 2000), and a compound forms from its elements in rev-vdW-DF2. It has no spin–orbit coupling, whose lowering of a heavy atom would put deposition further downhill. No rate or simulation uses it. Against the tabulated enthalpies of 12 reductions of gaseous halides and oxides by H₂, the mean absolute error was 0.46 eV (20% of the mean size) in ωB97M-V, 0.55 (23%) in ωB97M(2) and 0.35 (15%) in CCSD(T). So ωB97M-V missed our pass mark (0.5 eV and 15%). On the 26 reactions by which the slabs' methods were checked, the mean absolute error was 0.72 eV (21% of the mean size) in ωB97M-V, 0.85 (25%) in ωB97M(2) and 0.32 (9.4%) in CCSD(T). On the 3 that burn ligands, the mean absolute error was 1.68 eV (2.7% of the mean size) in ωB97M-V, 1.68 (2.7%) in ωB97M(2) and 0.32 (2.1%) in CCSD(T) (on the 1 that gave a value). No scored case had Rh or Ir. The double hybrid ωB97M(2) can break down on Ni and Co complexes: it gives 4.0 eV for Ni(CO)4 → Ni + 4 CO, over twice CCSD(T)'s 1.9. No scored case had Co.", "enthalpy_at_25_°C_eV": {"ωB97M-V": -64.25, "ωB97M(2)": -63.51}}}, "doses": [{"dose": "Ni(iPr-dad)2", "sum": "Ni(iPr-dad)2(g) → Ni(s) + 4 HCN(g) + 14 H2(g) + 6 C2*", "steps": [{"step": "Ni(iPr-dad)2(g) → Ni(iPr-dad)2*", "rev-vdW-DF2": [-2.99, 0.0, 3.6, 3.6, 3.6], "r²SCAN+rVV10": [-3.67, 0.0, 3.6, 3.6, 3.6], "optB88-vdW": [-3.04, 0.0, 3.6, 3.6, 3.6], "RPBE": [1.14, 1.14, -17.4, -15.3, -13.7]}, {"step": "Ni(iPr-dad)2* → Ni(CH3CH(CH3)NCHCHNC(CH3)CH3)(iPr-dad)* + H*", "rev-vdW-DF2": [-0.85, 0.75, 7.4, 8.5, 9.3], "r²SCAN+rVV10": [-0.99, 0.53, 9.7, 10.5, 11.0], "optB88-vdW": [-0.72, 0.81, 6.8, 8.0, 8.9], "RPBE": [-0.58, 0.92, 5.6, 7.1, 8.1], "bonds_at_the_saddle": "C–H 1.44 Å", "log10_prefactor": 15.1}, {"step": "Ni(CH3CH(CH3)NCHCHNC(CH3)CH3)(iPr-dad)* → Ni(iPr-dad)* + CH3CH(CH3)NCHCHNC(CH3)CH3*", "rev-vdW-DF2": [-0.05, 1.17, 0.6, 2.8, 4.3], "r²SCAN+rVV10": [0.11, 1.28, -0.6, 1.8, 3.5], "optB88-vdW": [-0.07, 1.09, 1.4, 3.4, 4.9], "RPBE": [-0.7, 1.0, 2.4, 4.3, 5.6], "bonds_at_the_saddle": "Ni–N 2.72 Å", "log10_prefactor": 13.0}, {"step": "Ni(iPr-dad)* → Ni(CH3CH(CH3)NCHCHNC(CH3)CH3)* + H*", "rev-vdW-DF2": [-0.03, 0.56, 8.7, 9.5, 10.0], "r²SCAN+rVV10": [-0.18, 0.53, 9.0, 9.7, 10.3], "optB88-vdW": [0.06, 0.64, 7.8, 8.8, 9.4], "RPBE": [0.08, 0.83, 5.9, 7.1, 8.0], "bonds_at_the_saddle": "C–H 1.60 Å", "log10_prefactor": 14.4}, {"step": "Ni(CH3CH(CH3)NCHCHNC(CH3)CH3)* → Ni* + CH3CH(CH3)NCHCHNC(CH3)CH3*", "note": "Its top is the highest of several saddles.", "rev-vdW-DF2": [0.25, 0.75, 3.7, 5.1, 6.0], "r²SCAN+rVV10": [0.34, 0.92, 1.9, 3.6, 4.7], "optB88-vdW": [0.26, 0.77, 3.5, 4.9, 5.8], "RPBE": [0.25, 1.11, -0.1, 1.9, 3.3], "bonds_at_the_saddle": "Ni–N 2.78 Å", "log10_prefactor": 11.6}, {"step": "CH3CH(CH3)NCHCHNC(CH3)CH3* → CH3CH(CH3)NCHCNC(CH3)CH3* + H*", "times": "2", "rev-vdW-DF2": [-0.22, 0.41, 10.3, 10.8, 11.2], "r²SCAN+rVV10": [-0.22, 0.44, 9.9, 10.6, 11.0], "optB88-vdW": [-0.17, 0.49, 9.4, 10.1, 10.6], "RPBE": [-0.21, 0.43, 10.0, 10.6, 11.0], "bonds_at_the_saddle": "C–H 1.64 Å", "log10_prefactor": 14.4}, {"step": "CH3CH(CH3)NCHCNC(CH3)CH3* → CH3CH(CH3)NCHCNC(CH2)CH3* + H*", "times": "2", "rev-vdW-DF2": [0.05, 0.81, 5.0, 6.2, 7.1], "r²SCAN+rVV10": [0.0, 0.81, 5.0, 6.2, 7.0], "optB88-vdW": [0.2, 0.92, 3.8, 5.2, 6.2], "RPBE": [0.59, 1.24, 0.4, 2.4, 3.9], "bonds_at_the_saddle": "C–H 1.42 Å", "log10_prefactor": 13.3}, {"step": "CH3CH(CH3)NCHCNC(CH2)CH3* → CH3CH(CH3)NCHCNC(CH2)CH2* + H*", "times": "2", "rev-vdW-DF2": [-0.13, 0.54, 8.2, 9.0, 9.5], "r²SCAN+rVV10": [-0.1, 0.6, 7.6, 8.5, 9.1], "optB88-vdW": [-0.12, 0.58, 7.8, 8.6, 9.3], "RPBE": [0.02, 0.66, 6.9, 7.9, 8.7], "bonds_at_the_saddle": "C–H 1.44 Å", "log10_prefactor": 13.7}, {"step": "CH3CH(CH3)NCHCNC(CH2)CH2* → CH3CH(CH2)NCHCNC(CH2)CH2* + H*", "times": "2", "rev-vdW-DF2": [0.15, 0.79, 5.8, 6.9, 7.8], "r²SCAN+rVV10": [0.02, 0.78, 5.9, 7.1, 7.9], "optB88-vdW": [0.26, 0.89, 4.7, 6.1, 7.1], "RPBE": [0.53, 1.08, 2.7, 4.4, 5.6], "bonds_at_the_saddle": "C–H 1.59 Å", "log10_prefactor": 13.9}, {"step": "CH3CH(CH2)NCHCNC(CH2)CH2* → CH3CH(CH)NCHCNC(CH2)CH2* + H*", "times": "2", "rev-vdW-DF2": [-0.18, 0.42, 9.9, 10.5, 11.0], "r²SCAN+rVV10": [-0.12, 0.44, 9.8, 10.4, 10.9], "optB88-vdW": [-0.11, 0.5, 9.1, 9.8, 10.4], "RPBE": [-0.08, 0.5, 9.1, 9.8, 10.4], "bonds_at_the_saddle": "C–H 1.68 Å", "log10_prefactor": 14.3}, {"step": "CH3CH(CH)NCHCNC(CH2)CH2* → CH3CH(C)NCHCNC(CH2)CH2* + H*", "times": "2", "rev-vdW-DF2": [-0.14, 0.58, 8.1, 9.0, 9.6], "r²SCAN+rVV10": [0.04, 0.78, 6.0, 7.2, 8.1], "optB88-vdW": [-0.13, 0.63, 7.6, 8.6, 9.2], "RPBE": [-0.16, 0.59, 8.1, 9.0, 9.6], "bonds_at_the_saddle": "C–H 1.49 Å", "log10_prefactor": 14.1}, {"step": "CH3CH(C)NCHCNC(CH2)CH2* → CH3CH(C)NCHCNC(CH)CH2* + H*", "times": "2", "rev-vdW-DF2": [0.43, 1.08, 3.6, 5.4, 6.6], "r²SCAN+rVV10": [0.51, 1.2, 2.4, 4.3, 5.7], "optB88-vdW": [0.57, 1.23, 2.0, 4.0, 5.5], "RPBE": [0.61, 1.3, 1.3, 3.5, 5.0], "bonds_at_the_saddle": "C–H 1.83 Å", "log10_prefactor": 14.9}, {"step": "CH3CH(C)NCHCNC(CH)CH2* → CH3CH(C)NCHCNCCH2* + CH*", "times": "2", "rev-vdW-DF2": [0.21, 0.43, 8.5, 9.3, 9.8], "r²SCAN+rVV10": [0.34, 0.48, 8.0, 8.9, 9.5], "optB88-vdW": [0.14, 0.44, 8.4, 9.2, 9.8], "RPBE": [0.12, 0.43, 8.5, 9.3, 9.8], "bonds_at_the_saddle": "C–C 1.93 Å", "log10_prefactor": 13.1}, {"step": "CH3CH(C)NCHCNCCH2* → CH3CH(C)NCHCNCCH* + H*", "times": "2", "rev-vdW-DF2": [-0.12, 0.64, 7.6, 8.6, 9.3], "r²SCAN+rVV10": [-0.1, 0.65, 7.5, 8.6, 9.3], "optB88-vdW": [-0.12, 0.66, 7.3, 8.4, 9.2], "RPBE": [-0.18, 0.57, 8.3, 9.2, 9.9], "bonds_at_the_saddle": "C–H 1.65 Å", "log10_prefactor": 14.3}, {"step": "CH3CH(C)NCHCNCCH* → CH3CH(C)NCHCNC* + CH*", "times": "2", "rev-vdW-DF2": [-0.23, 0.86, 3.8, 5.3, 6.4], "r²SCAN+rVV10": [-0.18, 0.9, 3.4, 5.0, 6.1], "optB88-vdW": [-0.17, 0.87, 3.7, 5.2, 6.3], "RPBE": [-0.11, 0.86, 3.8, 5.3, 6.4], "bonds_at_the_saddle": "C–C 2.08 Å", "log10_prefactor": 12.9}, {"step": "CH3CH(C)NCHCNC* → CH3CH(C)NCHC* + CN*", "times": "2", "rev-vdW-DF2": [-0.28, 0.64, 6.8, 8.0, 8.8], "r²SCAN+rVV10": [-0.4, 0.6, 7.3, 8.4, 9.1], "optB88-vdW": [-0.3, 0.61, 7.1, 8.2, 9.0], "RPBE": [-0.54, 0.57, 7.6, 8.6, 9.3], "bonds_at_the_saddle": "N–C 1.89 Å", "log10_prefactor": 13.6}, {"step": "CH3CH(C)NCHC* → CH3C(C)NCHC* + H*", "times": "2", "rev-vdW-DF2": [-0.48, 0.55, 8.9, 9.7, 10.3], "r²SCAN+rVV10": [-0.54, 0.48, 9.6, 10.2, 10.7], "optB88-vdW": [-0.44, 0.62, 8.2, 9.1, 9.7], "RPBE": [-0.44, 0.72, 7.1, 8.2, 8.9], "bonds_at_the_saddle": "C–H 1.52 Å", "log10_prefactor": 14.5}, {"step": "CH3C(C)NCHC* → CH2C(C)NCHC* + H*", "times": "2", "rev-vdW-DF2": [0.56, 1.25, 0.3, 2.3, 3.8], "r²SCAN+rVV10": [0.56, 1.39, -1.2, 1.1, 2.7], "optB88-vdW": [0.71, 1.37, -1.0, 1.3, 2.9], "RPBE": [1.1, 1.68, -4.4, -1.5, 0.5], "bonds_at_the_saddle": "C–H 1.56 Å", "log10_prefactor": 13.3}, {"step": "CH2C(C)NCHC* → CHC(C)NCHC* + H*", "times": "2", "rev-vdW-DF2": [0.08, 0.65, 7.5, 8.5, 9.3], "r²SCAN+rVV10": [0.18, 0.73, 6.7, 7.9, 8.7], "optB88-vdW": [0.12, 0.7, 7.0, 8.1, 8.9], "RPBE": [0.17, 0.75, 6.5, 7.7, 8.6], "bonds_at_the_saddle": "C–H 1.78 Å", "log10_prefactor": 14.3}, {"step": "CHC(C)NCHC* → CCHNCC* + CH*", "times": "2", "rev-vdW-DF2": [-0.17, 0.68, 6.4, 7.6, 8.5], "r²SCAN+rVV10": [-0.18, 0.71, 6.0, 7.3, 8.2], "optB88-vdW": [-0.21, 0.69, 6.3, 7.5, 8.4], "RPBE": [-0.27, 0.69, 6.3, 7.5, 8.4], "bonds_at_the_saddle": "C–C 1.94 Å", "log10_prefactor": 13.6}, {"step": "CCHNCC* → CCHNC* + C*", "times": "2", "rev-vdW-DF2": [0.31, 1.31, -0.9, 1.5, 3.2], "r²SCAN+rVV10": [0.44, 1.37, -1.5, 1.0, 2.7], "optB88-vdW": [0.34, 1.37, -1.6, 0.9, 2.7], "RPBE": [0.43, 1.43, -2.2, 0.4, 2.3], "bonds_at_the_saddle": "C–C 1.98 Å", "log10_prefactor": 13.0}, {"step": "CCHNC* → CHC* + CN*", "times": "2", "rev-vdW-DF2": [-0.03, 1.13, 2.2, 4.2, 5.7], "r²SCAN+rVV10": [-0.44, 0.94, 4.2, 5.9, 7.1], "optB88-vdW": [0.02, 1.1, 2.6, 4.5, 5.9], "RPBE": [0.2, 1.25, 0.9, 3.2, 4.8], "bonds_at_the_saddle": "C–N 2.03 Å", "log10_prefactor": 14.2}, {"step": "2 CH* → C2H2*", "times": "3", "rev-vdW-DF2": [-0.32, 0.75, 5.0, 6.5, 7.4], "r²SCAN+rVV10": [-0.52, 0.66, 6.0, 7.3, 8.1], "optB88-vdW": [-0.28, 0.78, 4.6, 6.1, 7.2], "RPBE": [-0.31, 0.78, 4.7, 6.2, 7.2], "bonds_at_the_saddle": "C–C 1.90 Å", "log10_prefactor": 13.0}, {"step": "C2H2* → CHC* + H*", "times": "3", "rev-vdW-DF2": [0.31, 1.13, 2.9, 4.8, 6.1], "r²SCAN+rVV10": [0.29, 1.13, 2.9, 4.8, 6.2], "optB88-vdW": [0.34, 1.17, 2.4, 4.4, 5.8], "RPBE": [0.39, 1.24, 1.7, 3.9, 5.3], "bonds_at_the_saddle": "C–H 1.77 Å", "log10_prefactor": 14.7}, {"step": "CHC* → C2* + H*", "times": "5", "rev-vdW-DF2": [0.51, 1.3, 1.0, 3.1, 4.7], "r²SCAN+rVV10": [0.42, 1.28, 1.2, 3.3, 4.8], "optB88-vdW": [0.53, 1.35, 0.4, 2.6, 4.2], "RPBE": [0.57, 1.35, 0.4, 2.7, 4.3], "bonds_at_the_saddle": "C–H 1.46 Å", "log10_prefactor": 14.5}, {"step": "CN* + H* → HCN*", "times": "4", "rev-vdW-DF2": [-0.07, 1.0, 3.3, 5.2, 6.5], "r²SCAN+rVV10": [0.06, 1.1, 2.3, 4.3, 5.7], "optB88-vdW": [-0.07, 1.02, 3.1, 5.0, 6.3], "RPBE": [-0.09, 1.0, 3.3, 5.2, 6.5], "bonds_at_the_saddle": "C–H 1.66 Å", "log10_prefactor": 13.9}, {"step": "HCN* → HCN(g)", "times": "4", "rev-vdW-DF2": [1.7, 1.7, -0.9, 2.2, 4.3], "r²SCAN+rVV10": [1.92, 1.92, -3.2, 0.3, 2.7], "optB88-vdW": [1.55, 1.55, 0.7, 3.5, 5.4], "RPBE": [0.83, 0.83, 8.3, 9.8, 10.8], "log10_prefactor": 17.1}, {"step": "2 C* → C2*", "rev-vdW-DF2": [-0.36, 1.11, 1.7, 3.7, 5.2], "r²SCAN+rVV10": [-0.66, 1.13, 1.5, 3.5, 5.0], "optB88-vdW": [-0.37, 1.12, 1.6, 3.6, 5.1], "RPBE": [-0.51, 1.05, 2.4, 4.3, 5.6], "bonds_at_the_saddle": "C–C 2.00 Å", "log10_prefactor": 13.5}, {"step": "2 H* → H2*, with no saddle by assumption", "times": "14", "note": "Many starts of H2* fell apart as they relaxed on the learned potential PET-MAD, so the simulation lets it split and rejoin with no saddle, beside any path that has one. DFT didn't test that.", "reaction_energy_eV": {"rev-vdW-DF2": 0.82, "r²SCAN+rVV10": 0.85, "optB88-vdW": 0.79, "RPBE": 0.76}}, {"step": "H2* → H2(g)", "times": "14", "rev-vdW-DF2": [0.26, 0.26, 11.8, 12.2, 12.4], "r²SCAN+rVV10": [0.35, 0.35, 10.9, 11.4, 11.7], "optB88-vdW": [0.2, 0.2, 12.5, 12.7, 12.9], "RPBE": [0.0, 0.0, 13.0, 13.1, 13.1], "log10_prefactor": 14.4}, {"step": "Ni* → Ni(s)", "reaction_energy_eV": {"rev-vdW-DF2": -1.17, "r²SCAN+rVV10": -1.26, "optB88-vdW": -1.11, "RPBE": -1.05}}]}, {"dose": "N2O", "sum": "24 N2O(g) + 6 C2* → 12 CO2(g) + 24 N2(g)", "steps": [{"step": "N2O(g) → N2O*", "times": "24", "rev-vdW-DF2": [-0.61, 0.0, 5.1, 5.0, 5.0], "r²SCAN+rVV10": [-0.96, 0.0, 5.1, 5.0, 5.0], "optB88-vdW": [-0.61, 0.0, 5.1, 5.0, 5.0], "RPBE": [0.42, 0.42, -3.0, -2.2, -1.6]}, {"step": "N2O* → N2* + O*", "times": "24", "rev-vdW-DF2": [-2.68, 0.09, 11.8, 11.9, 12.1], "r²SCAN+rVV10": [-2.68, 0.01, 12.6, 12.6, 12.6], "optB88-vdW": [-2.78, 0.08, 11.9, 12.0, 12.1], "RPBE": [-2.91, 0.12, 11.4, 11.6, 11.8], "bonds_at_the_saddle": "N–O 1.41 Å", "log10_prefactor": 12.7}, {"step": "C2* + O* → CCO*", "times": "6", "rev-vdW-DF2": [-0.54, 1.76, -5.3, -2.1, 0.2], "r²SCAN+rVV10": [-0.28, 1.91, -7.0, -3.5, -1.0], "optB88-vdW": [-0.6, 1.76, -5.4, -2.1, 0.2], "RPBE": [-1.0, 1.76, -5.4, -2.1, 0.2], "bonds_at_the_saddle": "C–O 1.77 Å", "log10_prefactor": 13.4}, {"step": "CCO* → CO* + C*", "times": "6", "rev-vdW-DF2": [-0.28, 0.92, 3.3, 4.9, 6.0], "r²SCAN+rVV10": [-0.11, 1.04, 2.0, 3.9, 5.1], "optB88-vdW": [-0.22, 0.98, 2.6, 4.3, 5.5], "RPBE": [0.0, 1.12, 1.1, 3.1, 4.5], "bonds_at_the_saddle": "C–C 1.82 Å", "log10_prefactor": 13.0}, {"step": "N2* → N2(g)", "times": "24", "rev-vdW-DF2": [0.53, 0.53, 10.0, 10.9, 11.4], "r²SCAN+rVV10": [0.59, 0.59, 9.5, 10.4, 11.0], "optB88-vdW": [0.53, 0.53, 10.0, 10.9, 11.4], "RPBE": [0.09, 0.09, 13.0, 13.1, 13.1], "log10_prefactor": 15.6}, {"step": "C* + O* → CO*", "times": "6", "rev-vdW-DF2": [-1.17, 1.65, -4.0, -1.0, 1.2], "r²SCAN+rVV10": [-1.05, 1.74, -5.0, -1.8, 0.5], "optB88-vdW": [-1.19, 1.65, -4.0, -1.0, 1.2], "RPBE": [-1.51, 1.6, -3.4, -0.5, 1.6], "bonds_at_the_saddle": "C–O 1.83 Å", "log10_prefactor": 13.6}, {"step": "CO* + O* → CO2*", "times": "12", "rev-vdW-DF2": [1.13, 1.62, -3.8, -0.8, 1.4], "r²SCAN+rVV10": [1.22, 1.52, -2.7, 0.1, 2.1], "optB88-vdW": [1.07, 1.62, -3.7, -0.7, 1.4], "RPBE": [0.49, 1.59, -3.4, -0.5, 1.6], "bonds_at_the_saddle": "O–C 1.59 Å", "log10_prefactor": 13.5}, {"step": "CO2* → CO2(g)", "times": "12", "rev-vdW-DF2": [0.15, 0.15, 12.5, 12.6, 12.7], "r²SCAN+rVV10": [0.22, 0.22, 11.8, 12.0, 12.2], "optB88-vdW": [0.21, 0.21, 11.9, 12.1, 12.3], "RPBE": [-0.08, 0.0, 13.0, 13.1, 13.1], "log10_prefactor": 14.0}]}]}, "competing_reactions": {"fastest_steps_of_each_reactant_and_ligand": {"Ni(iPr-dad)2*": [{"step": "Ni(iPr-dad)2* → Ni(CH3CH(CH3)NCHCHNC(CH3)CH3)(iPr-dad)* + H*", "values": "as above"}, {"step": "Ni(iPr-dad)2* + O* → Ni(CH3CH(CH3)NCHCHNC(CH3)CH3)(iPr-dad)* + OH*", "rev-vdW-DF2": [-0.63, 1.01, 3.6, 5.2, 6.3], "r²SCAN+rVV10": [-0.96, 0.95, 4.2, 5.7, 6.7], "optB88-vdW": [-0.54, 1.06, 3.1, 4.8, 5.9], "RPBE": [-0.4, 1.31, 0.4, 2.6, 4.1], "bonds_at_the_saddle": "C–H 1.53 Å, H–O 1.15 Å", "log10_prefactor": 14.0}, {"step": "Ni(iPr-dad)2* → Ni(iPr-dad)* + iPr-dad*", "note": "Its top is the highest of several saddles.", "rev-vdW-DF2": [-0.73, 1.77, -3.8, -0.5, 1.8], "r²SCAN+rVV10": [-0.8, 1.74, -3.4, -0.2, 2.0], "optB88-vdW": [-0.66, 1.66, -2.6, 0.4, 2.6], "RPBE": [-1.09, 1.22, 2.1, 4.3, 5.9], "bonds_at_the_saddle": "Ni–N 2.81 Å", "log10_prefactor": 15.1}, {"step": "Ni(iPr-dad)2* → Ni(iPr-dad)2(g)", "rev-vdW-DF2": [2.99, 2.99, -9.9, -4.3, -0.5], "r²SCAN+rVV10": [3.67, 3.67, -17.2, -10.4, -5.6], "optB88-vdW": [3.04, 3.04, -10.5, -4.8, -0.8], "RPBE": [-1.14, 0.0, 13.0, 13.1, 13.1], "log10_prefactor": 21.9}], "N2O*": [{"step": "N2O* → N2* + O*", "values": "as above"}, {"step": "N2O* → N2O(g)", "rev-vdW-DF2": [0.61, 0.61, 10.2, 11.3, 12.0], "r²SCAN+rVV10": [0.96, 0.96, 6.4, 8.2, 9.4], "optB88-vdW": [0.61, 0.61, 10.1, 11.2, 12.0], "RPBE": [-0.42, 0.0, 13.0, 13.1, 13.1], "log10_prefactor": 16.6}, {"step": "N2O* → NO* + N*", "rev-vdW-DF2": [-1.65, 0.34, 9.8, 10.4, 10.9], "r²SCAN+rVV10": [-1.28, 0.63, 6.8, 7.9, 8.7], "optB88-vdW": [-1.63, 0.37, 9.5, 10.2, 10.7], "RPBE": [-1.65, 0.28, 10.5, 11.0, 11.4], "bonds_at_the_saddle": "N–N 1.61 Å", "log10_prefactor": 13.4}], "iPr-dad*": [{"step": "iPr-dad* → 2 CH3CH(CH3)NCH*", "rev-vdW-DF2": [-0.11, 0.45, 8.7, 9.5, 10.1], "r²SCAN+rVV10": [0.08, 0.59, 7.3, 8.3, 9.1], "optB88-vdW": [-0.09, 0.51, 8.2, 9.1, 9.7], "RPBE": [-0.33, 0.44, 8.9, 9.6, 10.2], "bonds_at_the_saddle": "C–C 1.88 Å", "log10_prefactor": 13.5}, {"step": "iPr-dad* → CH3CH(CH3)NCHCHNC(CH3)CH3* + H*", "rev-vdW-DF2": [-0.17, 0.73, 6.7, 7.8, 8.5], "r²SCAN+rVV10": [-0.09, 0.8, 5.9, 7.2, 8.0], "optB88-vdW": [-0.14, 0.82, 5.7, 7.0, 7.8], "RPBE": [-0.19, 0.98, 4.0, 5.6, 6.7], "bonds_at_the_saddle": "C–H 1.54 Å", "log10_prefactor": 14.2}, {"step": "iPr-dad* + O* → CH3CH(CH3)NCHCHNC(CH3)CH3* + OH*", "rev-vdW-DF2": [0.05, 1.03, 3.9, 5.6, 6.8], "r²SCAN+rVV10": [-0.05, 1.01, 4.1, 5.7, 6.9], "optB88-vdW": [0.05, 1.06, 3.6, 5.3, 6.5], "RPBE": [-0.01, 1.06, 3.6, 5.3, 6.5], "bonds_at_the_saddle": "C–H 1.38 Å, H–O 1.22 Å", "log10_prefactor": 14.6}, {"step": "iPr-dad* → iPr-dad(g)", "rev-vdW-DF2": [2.66, 2.66, -8.1, -3.2, 0.2], "r²SCAN+rVV10": [3.2, 3.2, -13.8, -8.0, -3.9], "optB88-vdW": [2.65, 2.65, -7.9, -3.1, 0.3], "RPBE": [0.09, 0.09, 13.0, 13.1, 13.1], "log10_prefactor": 20.2}]}, "the_precursor_alone": {"about": "One dose and purge of the precursor on the clean face at 400 °C, in rev-vdW-DF2's simulation.", "gases_given_off_less_taken_up_per_nm2": {"H2(g)": 15, "HCN(g)": 1.8, "Ni(iPr-dad)2(g)": -1.1}, "left_on_each_nm2": {"CCHNCC*": 2.8, "CHCC*": 1.6, "C2*": 0.31}, "one_of_its_routes": "Ni(iPr-dad)2(g) → Ni(s) + 2 CCHNCC* + 2 HCN(g) + 2 CHCC* + 13 H2(g)", "steps": [{"step": "Ni(iPr-dad)2(g) → Ni(iPr-dad)2*", "values": "as above"}, {"step": "Ni(iPr-dad)2* → Ni(CH3CH(CH3)NCHCHNC(CH3)CH3)(iPr-dad)* + H*", "values": "as above"}, {"step": "Ni(CH3CH(CH3)NCHCHNC(CH3)CH3)(iPr-dad)* → Ni(iPr-dad)* + CH3CH(CH3)NCHCHNC(CH3)CH3*", "values": "as above"}, {"step": "Ni(iPr-dad)* → Ni(CH3CH(CH3)NCHCHNC(CH3)CH3)* + H*", "values": "as above"}, {"step": "Ni(CH3CH(CH3)NCHCHNC(CH3)CH3)* → Ni* + CH3CH(CH3)NCHCHNC(CH3)CH3*", "values": "as above"}, {"step": "CH3CH(CH3)NCHCHNC(CH3)CH3* → CH3CH(CH3)NCHCNC(CH3)CH3* + H*", "times": "2", "values": "as above"}, {"step": "CH3CH(CH3)NCHCNC(CH3)CH3* → CH3CH(CH3)NCHCNC(CH2)CH3* + H*", "times": "2", "values": "as above"}, {"step": "CH3CH(CH3)NCHCNC(CH2)CH3* → CH3CH(CH3)NCHCNC(CH2)CH2* + H*", "times": "2", "values": "as above"}, {"step": "CH3CH(CH3)NCHCNC(CH2)CH2* → CH3CH(CH2)NCHCNC(CH2)CH2* + H*", "times": "2", "values": "as above"}, {"step": "CH3CH(CH2)NCHCNC(CH2)CH2* → CH3CH(CH)NCHCNC(CH2)CH2* + H*", "times": "2", "values": "as above"}, {"step": "CH3CH(CH)NCHCNC(CH2)CH2* → CH3CH(C)NCHCNC(CH2)CH2* + H*", "times": "2", "values": "as above"}, {"step": "CH3CH(C)NCHCNC(CH2)CH2* → CH3CH(C)NCHCNC(CH)CH2* + H*", "times": "2", "values": "as above"}, {"step": "CH3CH(C)NCHCNC(CH)CH2* → CH3CH(C)NCHCNCCH2* + CH*", "times": "2", "values": "as above"}, {"step": "CH3CH(C)NCHCNCCH2* → CH3CH(C)NCHCNCCH* + H*", "times": "2", "values": "as above"}, {"step": "CH3CH(C)NCHCNCCH* → CH3CH(C)NCHCNC* + CH*", "times": "2", "values": "as above"}, {"step": "CH3CH(C)NCHCNC* → CH3CH(C)NCHC* + CN*", "times": "2", "values": "as above"}, {"step": "CH3CH(C)NCHC* → CH3C(C)NCHC* + H*", "times": "2", "values": "as above"}, {"step": "CH3C(C)NCHC* → CH2C(C)NCHC* + H*", "times": "2", "values": "as above"}, {"step": "CH2C(C)NCHC* → CHC(C)NCHC* + H*", "times": "2", "values": "as above"}, {"step": "CHC(C)NCHC* → CCHNCC* + CH*", "times": "2", "values": "as above"}, {"step": "2 CH* → C2H2*", "times": "2", "values": "as above"}, {"step": "C2H2* → CHC* + H*", "times": "2", "values": "as above"}, {"step": "CHC* → C2* + H*", "times": "2", "values": "as above"}, {"step": "CN* + H* → HCN*", "times": "2", "values": "as above"}, {"step": "HCN* → HCN(g)", "times": "2", "values": "as above"}, {"step": "C2* + CH* → CHCC*", "times": "2", "rev-vdW-DF2": [-0.22, 0.92, 3.3, 5.0, 6.2], "r²SCAN+rVV10": [-0.19, 1.01, 2.4, 4.3, 5.6], "optB88-vdW": [-0.23, 0.95, 3.0, 4.8, 6.0], "RPBE": [-0.25, 0.96, 2.9, 4.7, 5.9], "bonds_at_the_saddle": "C–C 1.94 Å", "log10_prefactor": 13.1}, {"step": "2 H* → H2*, with no saddle by assumption", "times": "13", "values": "as above"}, {"step": "H2* → H2(g)", "times": "13", "values": "as above"}, {"step": "Ni* → Ni(s)", "values": "as above"}]}, "by_thermodynamics": {"about": "Each reactant's most favourable overall reaction by itself or with the film, whatever its rate, among the calculated solids and this network's gases, by rev-vdW-DF2's free energy at 300 °C.", "Ni(iPr-dad)2": {"reaction": "Ni(iPr-dad)2(g) → Ni(s) + 8 C(s) + 2 N2(g) + 8 CH4(g)", "electronic energy, and free energy at 200, 300 and 400 °C with each gas at 1 bar, in eV": {"rev-vdW-DF2": [-4.5, -11.27, -12.51, -13.73], "r²SCAN+rVV10": [-4.63, -11.39, -12.64, -13.86], "optB88-vdW": [-4.61, -11.37, -12.62, -13.84], "RPBE": [-6.03, -12.8, -14.04, -15.27]}, "agreement": "The functionals agree on the sign at 300 °C, where they differ by up to 1.53 eV, or 12% of its mean size."}, "N2O": {"reaction": "Ni(s) + N2O(g) → NiO(s) + N2(g)", "electronic energy, and free energy at 200, 300 and 400 °C with each gas at 1 bar, in eV": {"rev-vdW-DF2": [-1.77, -1.77, -1.76, -1.76], "r²SCAN+rVV10": [-2.92, -2.92, -2.91, -2.91], "optB88-vdW": [-2.06, -2.06, -2.05, -2.05], "RPBE": [-1.43, -1.43, -1.42, -1.42]}, "agreement": "The functionals agree on the sign at 300 °C, where they differ by up to 1.49 eV, or 73% of its mean size."}}, "decomposition_in_the_gas": {"method": "Single points in Gaussian bases in our DFT code, on PBE0-D3(BJ) structures, for the single steps that a search with the learned potential OrbMol-v2 found likeliest. Saddles have transition-state theory's rates, and bonds that break without one a ceiling, from rejoining at every collision. The rates are for 10 Pa of the vapour in 100 Pa of N2, and are forward ones alone, so less is lost where the products rejoin. Surfaces, chains and routes of several steps aren't counted, and can be far faster. Against 5 measured rates of silanes' and aluminium alkyls' eliminations at high pressure, the rates were off by a mean factor of 18.1 in ωB97M-V, 19.8 in PBE0-D3(BJ) and 86.0 in r²SCAN-D4. As free-energy barriers, in ωB97M-V, 8 differences between them of over 0.2 eV (0.68 on average) were 29% off, and 100% had the right sign. So ωB97M-V missed our pass mark (tenfold, with differences under 50% off and 85% right in sign). No transition metal's rate was checked, nor the slowing at low pressure. These rates aren't in the simulation.", "Ni(iPr-dad)2": {"fastest_at_400_°C": "Ni(iPr-dad)2 → Ni(iPr-dad) + iPr-dad", "doubts": ["Some of these results are doubtful; see the notes after them."], "log10 of a ceiling on the calculated channels' forward rate per second at 200, 300 and 400 °C": {"ωB97M-V": [-4.8, -0.2, 3.0], "PBE0-D3(BJ)": [-4.6, -0.4, 2.6], "r²SCAN-D4": [-3.1, 0.8, 3.5], "ωB97M(2)": [-3.0, 1.3, 4.3]}, "notes_on_the_results": {"doubts": ["The fastest channel, Ni(iPr-dad)2 → Ni(iPr-dad) + iPr-dad, needs a change of spin, so its real rate may be lower by many powers of ten."]}}, "N2O": {"fastest_at_400_°C": "N2O → N2 + O", "doubts": ["Some of these results are doubtful; see the notes after them."], "log10 of a ceiling on the calculated channels' forward rate per second at 200, 300 and 400 °C": {"ωB97M-V": [-8.2, -5.2, -3.2], "PBE0-D3(BJ)": [-12.3, -8.5, -5.9], "r²SCAN-D4": [-14.2, -10.2, -7.3], "ωB97M(2)": [-8.5, -5.5, -3.4], "CCSD(T)": [-7.4, -4.6, -2.6]}, "notes_on_the_results": {"doubts": ["The fastest channel, N2O → N2 + O, needs a change of spin, so its real rate may be lower by many powers of ten."]}}}}, "simulated_growth": {"about": "Simulated every 25 °C. Growth is the metal's atoms a nm² in the last cycle, and counts from 0.15. It's unlimited, as in chemical vapour deposition, if it's over 30 or if a dose of the precursor by itself still deposits over a quarter as much after 200 to 1,900 s of it, on the shared steps, which lack any traps or routes that this cycle's add. That deposit may then still be changing, by tenfold or more. What one reactant deposits otherwise is named at about that share, and etching is a net loss of the metal. Such rates assume an endless supply of gas. Self-limited growth needn't be saturated, since the cycle may clear the residues that stop a reactant by itself. A window is where growth is self-limited, the metal's share of the deposit is within 9 at.% of the film's, the precursor doesn't go on depositing with its residues, and no foreign solid is named. One is named only if it's favoured at the end of every dose (in unlimited growth, of the precursor's), among the elements and the incomplete set of compounds, nearly all binary, that were calculated. The face also has to hold over one atom a nm² of each of its foreign elements, even if only in whole ligands, so a solid may be favoured within a window too. Of several, the one that gains most for each of its atoms is named, though another may be more stable. Where the cycles swing, and no solid passes that test in all of them, one that passes it in over half of them is named. All four functionals put every checked deposition from a halide, a carbonyl or RuO4 too far uphill, by about half of its enthalpy's mean size, so a lack of growth, or etching, may be false even where they agree.", "doubt": "With no Hubbard U, rev-vdW-DF2 forms NiO from its elements with a static energy of -1.50 eV, 40% less in size than r²SCAN+rVV10's -2.51, so it may miss an oxide. The precursor's carbon has no sink in the model's main runs, so any that stays shuts the face, and limits the growth by assumption. A lack of deposition by the precursor alone, or a window's upper end, is therefore no sign that it's stable. In the other limit, if its carbon can also become graphite with no barrier, which may be too easy, the precursor alone first goes on depositing at 200 °C in rev-vdW-DF2. Only bare C atoms and chains become graphite, so any other fragments can jam the face, and delay that by over 100 K. At 250 °C in rev-vdW-DF2; 250 °C in optB88-vdW the cycles don't settle, but swing, and their mean is given. Such swings need the model's uniform layer, and may not be real. Whether rev-vdW-DF2 has a window rests on which adsorbates are assumed to crowd each other.", "rev-vdW-DF2": {"outcomes": {"50 to 225 °C": "no growth of Ni, with solid C favoured", "250 to 275 °C": "self-limited growth, with solid C favoured", "300 to 650 °C": "self-limited growth"}, "°C": [100, 150, 200, 250, 300, 350, 400], "Ni in a cycle": [0, 0, 0.018, 0.25, 1.2, 1.2, 1.6], "Ni from the precursor alone, with no sink for its carbon": [0.0089, 0, 0, 0, 0, 0, 0], "Ni from the precursor alone, if its residues can form solids, and its carbon graphite, with no barrier": [0.0089, 0, 0.21, 1.9, 13, 130, 950], "where_the_layer_swings_from_cycle_to_cycle_so_that_the_last_ones'_mean_is_given": "250 to 275 °C", "C left in broken ligands by its first dose": [8.4, 13, 18, 17, 17, 17, 16], "at_225_°C_where_the_cycles_give_no_growth": {"left_on_each_nm2": {"O*": 4.1, "CCHNCC*": 3.6, "NO*": 3.3, "CN*": 0.3}, "most_limiting_step": "CH* + O* → HCO*, in the dose and purge of N2O. Its barrier on the bare face is 1.46 eV. Made ten times faster both ways, it raises the growth a few cycles later from 0.076 to 0.37, the most of 48 tried that pile up no residue. Over the last 20 of 200 more cycles the mean growth is 0.27 with that haste, and 0.047 without."}}, "r²SCAN+rVV10": {"outcomes": {"50 to 200 °C": "no growth of Ni, with solid C favoured", "225 to 250 °C": "self-limited growth, with solid C favoured", "275 to 650 °C": "self-limited growth"}, "°C": [100, 150, 200, 250, 300, 350, 400], "Ni in a cycle": [0, 0, 0, 1.5, 1.4, 1.4, 1.5], "Ni from the precursor alone, with no sink for its carbon": [0, 0.013, 0, 0, 0, 0, 0], "Ni from the precursor alone, if its residues can form solids, and its carbon graphite, with no barrier": [0, 0.02, 0.08, 1.8, 4.5, 33, 230], "C left in broken ligands by its first dose": [8.3, 8.6, 14, 18, 18, 17, 16], "at_200_°C_where_the_cycles_give_no_growth": {"left_on_each_nm2": {"O*": 9.4, "CN*": 2.0, "NiO(iPr-dad)*": 1.0, "CCHNCC*": 0.11}, "most_limiting_step": "None was confirmed. Making Ni(iPr-dad)* → Ni(CH3CH(CH3)NCHCHNC(CH3)CH3)* + H* ten times faster both ways raises the growth a few cycles later from 3.1e-07 to 3.1e-06, the most of 63 tried that pile up no residue, but that gain fades. Over the last 20 of 200 more cycles the mean growth is 3.3e-08 with that haste, and 3.3e-09 without. No other step was followed so long."}}, "optB88-vdW": {"outcomes": {"50 to 225 °C": "no growth of Ni, with solid C favoured", "250 to 275 °C": "self-limited growth, with solid C favoured", "300 to 650 °C": "self-limited growth"}, "°C": [100, 150, 200, 250, 300, 350, 400], "Ni in a cycle": [0, 0, 0.027, 0.43, 1.2, 1.2, 1.5], "Ni from the precursor alone, with no sink for its carbon": [0, 0, 0, 0, 0, 0, 0], "Ni from the precursor alone, if its residues can form solids, and its carbon graphite, with no barrier": [0, 0, 0.044, 1.1, 4.4, 41, 320], "still_changing_in_the_last_cycle": "200 °C", "where_the_layer_swings_from_cycle_to_cycle_so_that_the_last_ones'_mean_is_given": "250 to 275 °C", "C left in broken ligands by its first dose": [9.2, 18, 18, 18, 18, 17, 17], "at_225_°C_where_the_cycles_give_no_growth": {"left_on_each_nm2": {"O*": 4.4, "CCHNCC*": 3.5, "NO*": 2.3, "CN*": 0.38}}}, "RPBE": {"outcomes": {"50 to 650 °C": "no growth of Ni"}, "°C": [100, 150, 200, 250, 300, 350, 400], "Ni in a cycle": [0, 0, 0, 0, 0, 0, 0], "Ni from the precursor alone, with no sink for its carbon": [0, 0, 0, 0, 0, 0, 0], "Ni from the precursor alone, if its residues can form solids, and its carbon graphite, with no barrier": [0, 0, 0, 0, 0, 0, 0], "C left in broken ligands by its first dose": [0, 0, 0, 0, 0, 0, 0], "at_400_°C_where_the_cycles_give_no_growth": {"left_on_each_nm2": {"O*": 4.8}}}, "rev-vdW-DF2, if every adsorbate crowds every other": {"50 to 325 °C": "no growth of Ni, with solid C favoured", "350 °C": "no growth of Ni, with solid NiO favoured", "375 °C": "self-limited growth, with solid C favoured", "400 °C": "no growth of Ni, with solid NiO favoured", "425 to 650 °C": "no growth of Ni"}}, "one_simulated_cycle": {"about": "Cycle 5 of rev-vdW-DF2's simulation at 350 °C, on each nm². Only the largest amounts are given.", "doses": [{"dose": "Ni(iPr-dad)2", "gases_given_off_less_taken_up": {"H2(g)": 14, "HCN(g)": 4.8, "CO(g)": 2.3, "H2O(g)": 2.2, "Ni(iPr-dad)2(g)": -1.2, "CO2(g)": 0.62, "CH3CN(g)": 0.11}, "left_after_its_purge": {"O*": 2.5, "C2*": 1.9, "CCHNCC*": 1.4, "CHCC*": 1.1, "CHC*": 0.087, "CN*": 0.08}}, {"dose": "N2O", "gases_given_off_less_taken_up": {"N2O(g)": -27, "N2(g)": 26, "CO2(g)": 9.8, "CO(g)": 1.1, "H2(g)": 0.87, "HCN(g)": 0.87, "NO(g)": 0.72}, "left_after_its_purge": {"O*": 8.3, "CN*": 1.5}}]}, "simulated_window_up_to_400_°C": {"rev-vdW-DF2": "300 to 400 °C", "r²SCAN+rVV10": "275 to 400 °C", "optB88-vdW": "300 to 400 °C", "RPBE": "none", "agreement": "The functionals disagree on whether there is one.", "rev-vdW-DF2, if every adsorbate crowds every other": "none", "rev-vdW-DF2, if the steps whose tops weren't found have no barrier": "300 to 400 °C", "what the precursor's own deposition leaves of each window if its carbon can also become graphite with no barrier": {"rev-vdW-DF2": "none", "r²SCAN+rVV10": "none", "optB88-vdW": "none"}, "caveat": "Within rev-vdW-DF2's window, a long dose of the precursor by itself favours solid C. It might go on decomposing on that solid, which the model can't show, so a real window may end far lower.", "solids_within_a_cycle": "At 350 °C rev-vdW-DF2 favours solid C after Ni(iPr-dad)2, by 0.89 eV an atom; and Ni3N (which is unstable to its elements at 300 °C, and so stands for an impure film) after N2O, by 0.05 eV an atom. The model keeps such atoms on top, for another dose to remove, so a real film may be less pure, or that solid.", "self-limited growth, without the window's other conditions": {"rev-vdW-DF2": "250 to 400 °C", "r²SCAN+rVV10": "225 to 400 °C", "optB88-vdW": "250 to 400 °C", "RPBE": "none"}}}